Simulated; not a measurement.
{"property": "how strain changes a hop's barrier", "host": "zinc-blende AlAs", "formula": "AlAs", "defect": "an interstitial Ga", "symbol": "Ga_i", "method": "Plane-wave PAW DFT, in a supercell of 256 sites with one k-point away from Γ, Gaussian smearing of 0.01 eV and no symmetry, at 0 K and without vibrations, dispersion or spin–orbit coupling. The starts are the lowest form and the highest saddle of the lowest path for long-range travel that a search with elastic bands had found in r²SCAN, without strain and with an older build. r²SCAN relaxed the atoms to 0.005 eV/Å without strain, and to 0.01 at each strain of the series. The saddle, to twice those forces, came from a minimum-mode search that tested its curvature and order once but not its ends, and was mostly followed by relaxations across that mode and our own Newton steps along it. HSE06 and PBEsol each moved the atoms again, without strain. Each method has its own lattice and elastic constants, and its cutoff's middle is 450 eV in r²SCAN, 390 eV in HSE06 and 390 eV in PBEsol. Each relaxed cell was searched for lower electronic states. A strained one starts from the unstrained structure and magnetic order, so another form may come lower under strain. Dipoles come from the stress less the perfect supercell's, averaged over the defect's own symmetry. Charged formation energies have Kumagai and Oba's correction, with r²SCAN's static permittivity and its slope in the strain. Their dipoles take the band edge's own slope, in place of the program's estimated offset. A barrier is a plain difference of energies.", "known_error": "This kind missed its check against measurements. The main methods missed five measured migration volumes, all small, by 93% of their mean size on average. Only one was in a host with a gap, germanium, where r²SCAN has the right sign but over twice the size. No saddle's anisotropy was checked. A migration volume can depend on the supercell's size, mostly in oxides and Ge. In r²SCAN a larger supercell changed 13 of 77 migration volumes by over 10% and 0.5 Å³, with a median of 19% among those. Ten of them were among the 32 in oxides, and two among the five in Ge.", "definitions": "Strain and stress are positive in tension. The conventional cell's a lies along x and its b in the plane of x and y, and tensors are listed as xx, yy, zz, yz, xz and xy. The elastic dipole is minus the formation energy's slope in the strain, with the atoms' chemical potentials fixed. The relaxation volume is that energy's slope in the pressure, where 1 Å³ is 6.24 meV/GPa. It's the crystal's change of volume at a fixed number of sites. An atom's listed neighbours are only its nearest, and may leave out bonds that are over about a tenth longer. A charged defect's values depend on where its electrons go, and have the Fermi level tied to the valence band's top unless they name the conduction band. Where a strain splits either edge, dipoles and slopes take its mean. The barrier is the saddle's energy over the lowest form's, which needn't lie beside it, and leaves out the defect's formation. The migration dipole is the saddle's less the mean over the lowest form's orientations, and a positive migration volume means that pressure raises the barrier. Under biaxial strain the crystal is a film on the named plane with a free face, and under uniaxial stress a bar along the named direction with free sides, both by linear elasticity. Slopes are for the printed orientation under each equivalent plane or direction. The series takes at each sign the one that lowers the energy most, as if the defect could turn, and does so for the form and the saddle separately, so it gives the easiest copy of this hop, which needn't be enough for long-range travel. The barrier's slopes hold only while a strain splits the lowest form's orientations by less than kT.", "notes": ["This charge needn't be the stable one at a given Fermi level.", "At a biaxial strain of +2% in r²SCAN, the saddle may have changed its form, as an atom moved 0.36 Å."], "host_crystal": {"space_group": "F-43m", "a_b_c_Å": {"r²SCAN": [5.679, 5.679, 5.679], "HSE06": [5.683, 5.683, 5.683], "PBEsol": [5.674, 5.674, 5.674]}, "volume_per_atom_Å3": {"r²SCAN": 22.89, "HSE06": 22.94, "PBEsol": 22.84}, "bulk_modulus_GPa": {"r²SCAN": 76, "HSE06": 76, "PBEsol": 72}, "elastic_constants_in_r²SCAN_GPa": {"C11": 116, "C12": 55, "C44": 58}, "band_gap_eV": {"r²SCAN": 1.81, "HSE06": 2.09, "PBEsol": 1.34}, "gap_under_pressure_meV_per_GPa": {"r²SCAN": -19.6, "HSE06": -21.4, "PBEsol": -23.3}}, "lowest_form": {"charge": 1, "net_spin_μB": 0, "structure_in_r²SCAN": {"point_group_within_0.04_Å": "-43m", "in_words": "One Ga lies between the sites, with 4 Al at 2.62 Å and 6 As at 2.88 Å.", "nearest_atoms_Å": ["Ga 0.00 0.00 0.00", "Al 1.51 -1.51 1.51", "Al -1.51 1.51 1.51", "Al -1.51 -1.51 -1.51", "Al 1.51 1.51 -1.51", "As -2.88 0.00 0.00", "As 0.00 -2.88 0.00", "As 2.88 0.00 0.00", "As 0.00 2.88 0.00", "As 0.00 0.00 2.88", "As 0.00 0.00 -2.88"]}, "Bader_charges_and_volumes_in_r²SCAN": "Ga +0.05 e and 17.1 Å³; the perfect host's Al +2.11 e and 7.2 Å³; the perfect host's As -2.11 e and 38.6 Å³", "elastic_dipole_eV": {"r²SCAN": [7.3, 7.3, 7.3, 0.0, 0.0, 0.0], "HSE06": [7.3, 7.3, 7.3, 0.0, 0.0, 0.0], "PBEsol": [6.6, 6.6, 6.6, 0.0, 0.0, 0.0]}, "relaxation_volume_Å3": {"r²SCAN": 15.4, "HSE06": 15.6, "PBEsol": 14.7}, "relaxation_volume_with_the_Fermi_level_at_the_conduction_band_Å3": {"r²SCAN": 12.2, "HSE06": 12.1, "PBEsol": 11.0}}, "saddle": {"charge": 1, "net_spin_μB": 0, "structure_in_r²SCAN": {"point_group_within_0.04_Å": "m", "in_words": "One Ga lies between the sites, with 1 As at 2.31 Å, 1 Al at 2.39 Å and 1 Al at 2.70 Å. One As has 1 Ga at 2.31 Å and 3 Al at 2.44 to 2.52 Å, and lies 1.06 Å from a site of As, which in the perfect crystal has 4 neighbours at a mean 2.46 Å. The host's other largest moves are Al by 0.84 Å, Al by 0.40 Å and As by 0.30 Å.", "nearest_atoms_Å": ["As -0.41 -0.41 -1.00", "Ga 0.41 0.41 1.00", "Al 2.04 2.04 1.63", "Al 1.64 -1.37 -1.93", "Al -1.37 1.64 -1.93", "Al -1.50 -1.50 0.98", "As -2.85 -2.85 -0.47"]}, "Bader_charges_and_volumes_in_r²SCAN": "Ga +0.02 e and 22.9 Å³; As -1.67 e and 33.0 Å³", "elastic_dipole_eV": {"r²SCAN": [10.9, 10.9, 12.1, 6.6, 6.6, 3.1], "HSE06": [10.6, 10.6, 11.5, 6.5, 6.5, 3.2], "PBEsol": [9.5, 9.5, 10.5, 5.4, 5.4, 2.6]}, "relaxation_volume_Å3": {"r²SCAN": 23.8, "HSE06": 23.1, "PBEsol": 21.9}, "relaxation_volume_with_the_Fermi_level_at_the_conduction_band_Å3": {"r²SCAN": 20.7, "HSE06": 19.6, "PBEsol": 18.2}}, "hop": {"largest_moves_between_its_ends": "Ga by (0.6, 0.6, -2.2) Å, As by (-0.7, -0.7, -0.7) Å and Al by (0.4, 0.4, 0.6) Å", "barrier_eV": {"r²SCAN": 1.36, "HSE06": 1.33, "PBEsol": 1.41}, "migration_dipole_eV": {"r²SCAN": [3.6, 3.6, 4.8, 6.6, 6.6, 3.1], "HSE06": [3.2, 3.2, 4.2, 6.5, 6.5, 3.2], "PBEsol": [2.9, 2.9, 3.9, 5.4, 5.4, 2.6]}, "migration_volume_Å3": {"r²SCAN": 8.5, "HSE06": 7.5, "PBEsol": 7.2}, "slopes_of_the_barrier": {"meV_per_%_of_biaxial_strain": {"(0 0 1)": {"r²SCAN": -26, "HSE06": -25, "PBEsol": -19}, "(0 1 0), (1 0 0)": {"r²SCAN": -50, "HSE06": -43, "PBEsol": -39}}, "meV_per_%_of_strain_under_uniaxial_stress": {"[1 1 0]": {"r²SCAN": -44, "HSE06": -44, "PBEsol": -35}, "[1 -1 0]": {"r²SCAN": 18, "HSE06": 20, "PBEsol": 17}, "[1 0 -1], [0 1 -1]": {"r²SCAN": 42, "HSE06": 45, "PBEsol": 36}, "[0 1 1], [1 0 1]": {"r²SCAN": -91, "HSE06": -87, "PBEsol": -74}}}, "classical_rates_with_an_assumed_prefactor_of_1e13_per_s": {"at_400_°C": {"log10_of_hops_per_s": {"r²SCAN": 2.8, "HSE06": 3.0, "PBEsol": 2.5}, "factor_at_1_GPa_of_pressure": {"r²SCAN": 0.4, "HSE06": 0.44, "PBEsol": 0.46}, "range_of_the_methods_in_decades": 0.6}}}, "agreement_of_the_methods": "Each of the defect's volumes and slopes has 3 methods. Of the 11 that aren't close to zero, they agree on every sign, and their range is a median 16% of the largest size.", "series_in_r²SCAN": {"hydrostatic_pressure": {"volume_change_%": [-1.5, 0.0, 1.5], "pressure_GPa": [1.17, 0.0, -1.1], "lowest_form": {"mean_distance_from_Ga_to_its_4_nearest_Al_Å": [2.609, 2.619, 2.632]}, "saddle": {"mean_distance_from_Ga_to_its_1_nearest_As_Å": [2.305, 2.312, 2.319]}, "barrier_eV": [1.424, 1.364, 1.304]}, "biaxial_strain_on_(0 0 1)_unless_another_is_named": {"strain_%": [-2.0, -1.0, 0.0, 1.0, 2.0], "stress_GPa": [-2.55, -1.23, 0.0, 1.15, 2.24], "volume_change_per_unit_strain": 1.05, "lowest_form": {"mean_distance_from_Ga_to_its_4_nearest_Al_Å": [2.606, 2.612, 2.619, 2.626, 2.633]}, "saddle": {"plane": ["(0 0 1)", "(0 0 1)", null, "(0 1 0)", "(0 1 0)"], "mean_distance_from_Ga_to_its_1_nearest_As_Å": [2.312, 2.312, 2.312, 2.322, 2.343]}, "barrier_eV": [1.399, 1.386, 1.364, 1.302, 1.22]}, "uniaxial_stress_along_[1 1 0]_unless_another_is_named": {"strain_%": [-1.0, 0.0, 1.0], "stress_GPa": [-1.2, 0.0, 1.15], "volume_change_per_unit_strain": 0.52, "lowest_form": {"mean_distance_from_Ga_to_its_4_nearest_Al_Å": [2.616, 2.619, 2.623]}, "saddle": {"direction": ["[1 0 -1]", null, "[0 1 1]"], "mean_distance_from_Ga_to_its_1_nearest_As_Å": [2.311, 2.312, 2.314]}, "barrier_eV": [1.319, 1.364, 1.268]}}, "run_times": ["r²SCAN relaxation and search for lower states of the perfect supercell, in the DFT code (256 atoms): 180 s on 32 vCPUs (AMD EPYC).", "r²SCAN relaxation and search for lower states, in the DFT code (257 atoms): 349 s on 32 vCPUs (AMD EPYC 9755).", "r²SCAN relaxations and searches for lower states under strain of the perfect supercell, in the DFT code, 6 runs (256 atoms): 357 to 1,077 s each on 32 vCPUs (AMD EPYC, AMD EPYC 9755).", "r²SCAN relaxations and searches for lower states under strain, in the DFT code (257 atoms): 2,547 s on 32 vCPUs (Intel Xeon 6975P-C).", "r²SCAN saddle search and search for lower states, in the DFT code (257 atoms): 1,742 s on 32 vCPUs (Intel Xeon 6975P-C).", "r²SCAN saddle searches and searches for lower states under strain, in the DFT code (257 atoms): 3,149 s on 32 vCPUs (AMD EPYC 9755).", "HSE06 relaxation and search for lower states of the perfect supercell, in the DFT code (256 atoms): 62 s on one H200.", "HSE06 relaxation and search for lower states, in the DFT code (257 atoms): 75 s on one H100.", "HSE06 saddle search and search for lower states, in the DFT code (257 atoms): 83 s on one H100.", "PBEsol relaxation and search for lower states of the perfect supercell, in the DFT code (256 atoms): 256 s on 16 vCPUs (AMD EPYC).", "PBEsol relaxation and search for lower states, in the DFT code (257 atoms): 339 s on 16 vCPUs (Intel Xeon 6975P-C).", "PBEsol saddle search and search for lower states, in the DFT code (257 atoms): 523 s on 16 vCPUs (Intel Xeon 6975P-C)."]}